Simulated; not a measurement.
{"formula": "CaAl2Se4", "space_group": "Cccm", "property": "lattice thermal conductivity", "of": {"temperature_K": 600}, "method": {"name": "the phonons' Boltzmann equation with three-phonon, four-phonon and isotope scattering, and wave-like tunnelling between branches, on forces from r²SCAN+rVV10", "program": "The DFT code, phono3py 4.13 and FourPhonon 1.3, with our own scripts for the force constants", "known_error": "In our test of r²SCAN near 300 K on 7 crystals with such strongly damped phonons, it was typically a factor of 1.4 from the measured value, and mostly too low."}, "notes": ["The crystal is taken as perfectly ordered, and any mixing of its elements on one kind of site, as in a solid solution, would usually lower the conductivity, and greatly if their masses differ widely.", "The conductivity is a mean over directions, for the perfect lattice as it is at 0 K, whether or not that survives to this temperature.", "The force constants were fitted to the forces in 100 randomly displaced supercells, with Born charges found by perturbation theory with r²SCAN.", "The strongest bonds set the cubic forces' share, which says little of a loosely held atom.", "The carriers' medians are weighted by the heat that each mode carries, and that of the free path needn't be the product of the other two. These medians follow whichever modes still carry the heat, so more scattering can raise them.", "The carriers' speed along a direction is only its part that way, and the figures that name no direction are of the mean.", "Branches are counted from the lowest at each wavevector.", "The phonons' mesh has 550 wavevectors, and a listed mode's share of the heat is that of all its equivalent wavevectors together. The modes nearest Γ also stand for the longer waves that the mesh misses, so their shares, and those of the lowest frequencies, depend on the mesh. The four-phonon rates are sampled at random, so the lifetime and share of a mode that is scattered mostly that way can be far off.", "Tunnelling between branches is in the conductivity, and is left out of the shares of the heat and of the medians.", "An element's sites are numbered in the order in which the structure lists them.", "Wavevectors q are in the reciprocal axes of the conventional cell.", "The remaining notes are on the crystal's structure and ground state.", "The gap in r²SCAN+rVV10 is typically 20 to 30% too narrow, by our tests."], "caution": "Some of these results are doubtful; see the notes after them.", "values": {"conductivity_W_per_m_K": 1.2, "conductivity_by_axis_W_per_m_K": {"a": 2.0, "b": 0.8, "c": 0.83}, "isotopically_pure_conductivity_W_per_m_K": 1.2, "conductivity_in_100_nm_grains_W_per_m_K": 1.0, "conductivity_by_axis_within_one_100_nm_grain_W_per_m_K": {"a": 1.7, "b": 0.72, "c": 0.71}, "frequency_below_which_heat_is_carried_in_100_nm_grains_cm-1": {"50%": 60, "90%": 339}, "percent_of_heat_by_the_lowest_three_branches_in_100_nm_grains": 46, "lattice_thermal_diffusivity_mm2_per_s": 0.75, "isochoric_heat_capacity_MJ_per_m3_K": 1.62, "heat_carriers": {"median_free_path_nm": 7.1, "median_speed_km_per_s": 2.3, "median_lifetime_ps": 3.0, "percent_of_heat_capacity_that_carries_half_the_heat": 1.5}, "heat_carriers_along_the_best_direction": {"median_speed_km_per_s": 1.8, "median_lifetime_ps": 2.7, "percent_of_heat_capacity_that_carries_half_the_heat": 1.2}, "heat_carriers_along_the_worst_direction": {"median_speed_km_per_s": 1.6, "median_lifetime_ps": 2.9, "percent_of_heat_capacity_that_carries_half_the_heat": 0.74}, "frequency_below_which_heat_is_carried_cm-1": {"50%": 53, "90%": 200}, "percent_of_heat_by_frequency_cm-1": {"0 to 50": 47, "50 to 100": 30, "100 to 150": 10, "150 to 200": 3, "200 to 250": 1, "250 to 300": 0, "300 to 350": 3, "350 to 400": 4, "over 400": 3}, "percent_of_heat_by_branch": {"1": 15, "2": 20, "3": 19, "4": 6, "5": 7, "6": 3, "7 to 42": 31}, "modes_that_carry_the_most_heat": [{"branch": 3, "at": "q = (1/11, 0, 0)", "equivalent_wavevectors": 2, "frequency_cm-1": 27, "speed_km_per_s": 5.4, "lifetime_ps": 36, "percent_of_heat": 6.4}, {"branch": 1, "at": "q = (1/11, 0, 0)", "equivalent_wavevectors": 2, "frequency_cm-1": 13, "speed_km_per_s": 2.5, "lifetime_ps": 62, "percent_of_heat": 2.4}, {"branch": 2, "at": "q = (0, 0, 1/5)", "equivalent_wavevectors": 2, "frequency_cm-1": 16, "speed_km_per_s": 2.5, "lifetime_ps": 42, "percent_of_heat": 2.3}, {"branch": 3, "at": "q = (1/11, 0, 1/5)", "equivalent_wavevectors": 4, "frequency_cm-1": 35, "speed_km_per_s": 4.4, "lifetime_ps": 7.8, "percent_of_heat": 2.1}, {"branch": 2, "at": "q = (1/11, 0, 1/5)", "equivalent_wavevectors": 4, "frequency_cm-1": 23, "speed_km_per_s": 2.8, "lifetime_ps": 19, "percent_of_heat": 2.1}, {"branch": 2, "at": "q = (1/11, 1/5, 0)", "equivalent_wavevectors": 4, "frequency_cm-1": 23, "speed_km_per_s": 2.8, "lifetime_ps": 18, "percent_of_heat": 1.9}, {"branch": 3, "at": "q = (1/11, 1/5, 0)", "equivalent_wavevectors": 4, "frequency_cm-1": 35, "speed_km_per_s": 4.5, "lifetime_ps": 5.4, "percent_of_heat": 1.5}, {"branch": 3, "at": "q = (0, 0, 1/5)", "equivalent_wavevectors": 2, "frequency_cm-1": 26, "speed_km_per_s": 4.0, "lifetime_ps": 9.0, "percent_of_heat": 1.3}], "heat_capacity_weighted_anharmonic_linewidth_percent_of_frequency": 4.5, "cubic_forces_at_classical_thermal_displacements_percent_of_harmonic": 23, "four_phonon_percent_of_heat_carrying_phonons_scattering": 17, "tunnelling_percent_of_conductivity": 18}, "structure": {"cell": {"a": 6.209, "b": 10.594, "c": 10.605}, "sites": [["Ca", "4a", 0, 0, 0.25], ["Al", "8l", 0.0013, 0.2613, 0], ["Se", "8k", 0.25, 0.25, 0.1724], ["Se", "8l", 0.2327, 0.9215, 0]], "relaxed_in": "r²SCAN+rVV10", "starting_structure": "a calculated one from the Materials Project"}, "ground_state": {"method": "r²SCAN+rVV10", "program": "dft", "energy_above_hull_meV_per_atom": 6, "magnetic_order": "none"}, "notes_on_the_results": {"notes": ["The conductivity would be 21% higher without four-phonon scattering, and unchanged in the relaxation-time approximation.", "Our own correction for the longest sound waves, which phono3py's mesh samples poorly, gives 9% of the conductivity.", "The grains' walls are taken to scatter every phonon. The conductivity in grains includes 0.22 W/(m K) of tunnelling, which was calculated again with the walls' scattering added to the modes' widths. The values by axis within one grain include tunnelling.", "Tunnelling isn't calculated again for the mean values without four-phonon scattering and with one isotope of each element, but is held at 0.22 W/(m K).", "By the fitted force constants, the lowest optical mode at Γ is 47 cm⁻¹, moving the atoms mostly along b, with 85% of its kinetic energy on Se (46% on Se2 and 39% on Se1) and 14% on Al; and the lowest mode of the waves that double the cell, at q = (0, 0, 1/2), is 27 cm⁻¹, moving the atoms mostly along b, with 80% of its kinetic energy on Se (40% on Se2 and 39% on Se1) and 13% on Al. Under 40 cm⁻¹ the fit can be off by tens of cm⁻¹, and can hide a weak instability. A mode can be low because its atoms are heavy, so these shares needn't show which atom is held most loosely.", "At 600 K its phonons are strongly damped. Heat then also shifts their frequencies, which is left out, and can change the value by a third or more.", "A separate calculation of its harmonic spectrum, by frozen waves, found no imaginary mode at its own wavevectors.", "The remaining notes are on the crystal's structure and ground state.", "The crystal lies 6 meV per atom above another structure of this formula, one from OQMD in space group Fddd."]}, "run_times": {"this_property": ["Drawing of randomly displaced supercells: 1 s on 4 vCPUs (Intel Xeon).", "r²SCAN+rVV10 single point, 104 runs: from 7 s (42 atoms, 6 k-points) to 36 s (70 atoms, 12 k-points) on 16 vCPUs (AMD EPYC), summing to 29 min.", "r²SCAN DFPT permittivity and Born charges with their ground state (14 atoms, 32 k-points, further k-points of its own for the field's response): 71 s on 4 vCPUs (Intel Xeon Platinum 8259CL).", "phono3py and FourPhonon, phonon Boltzmann transport with three-phonon scattering and randomly sampled four-phonon processes, after a fit of force constants to given forces (14 atoms, 550 three-phonon q-points): 4.6 min on 16 vCPUs (AMD EPYC).", "Together these used 9.1 vCPU-hours."]}}